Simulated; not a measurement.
{"formula": "Cs3K2CeF9", "space_group": "P-3m1", "property": "Bader charges", "method": {"name": "r²SCAN, with Bader's analysis of the density", "program": "our DFT code", "known_error": "In our tests on over 100 crystals, our DFT code's and VASP's mean charges of an element differed by 0.01 e in the median, and by about 0.3 e at most, in perchlorates, where our DFT code's match a calculation with all the electrons."}, "notes": ["Sites are numbered by element in the order of the structure's list, and are given only where an element's atoms differ by 0.05 e or more.", "A Bader charge is not an oxidation state: in a salt it's usually smaller, and in an alloy it also counts how the atoms share the space.", "Our own script averages the atoms' charges, and gives any maximum of the density on a bond between two like atoms of a non-metal or metalloid to those atoms.", "The remaining notes are on the crystal's structure and ground state.", "The gap of a halide in r²SCAN is typically 25 to 35% too narrow, by our tests."], "structure": {"cell": {"a": 6.806, "c": 8.594}, "sites": [["Cs", "1a", 0, 0, 0], ["Cs", "2d", "1/3", "2/3", 0.2445], ["K", "2d", "1/3", "2/3", 0.8173], ["Ce", "1b", 0, 0, 0.5], ["F", "3e", 0.5, 0, 0], ["F", "6i", 0.1465, 0.8535, 0.6512]], "relaxed_in": "r²SCAN", "starting_structure": "a calculated one from the Alexandria database"}, "values": {"mean_charges_e": {"Cs": 0.91, "K": 0.88, "Ce": 2.61, "F": -0.79}, "charges_of_unlike_sites_e": {"F1": -0.87, "F2": -0.75}, "mean_basin_volumes_Å3": {"Cs": 38.4, "K": 18.4, "Ce": 15.7, "F": 18.5}}, "ground_state": {"method": "r²SCAN", "program": "our DFT code", "energy_above_hull_meV_per_atom": 39, "magnetic_order": "none"}, "notes_on_the_results": {"notes": ["The basins leave out 3% of the cell, where the density is under 0.001 electrons per bohr³."]}, "run_times": {"this_property": ["Our DFT code, r²SCAN single point with Bader charges (15 atoms, 144 k-points): 36 s on 4 vCPUs (Intel Xeon)."]}}